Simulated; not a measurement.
{"series": "Loss of OH from Ti(OH)ₙ(NMe2)₄₋ₙ as a radical, in the gas", "what_changes": "the number of OH ligands, n", "about": "These values are gathered from the members' own records, and the series may have further members that aren't given here. A pair of members is compared in the methods that have both. The methods disagree on it if two put it in opposite orders, each by more than any stated margin, and it's otherwise too close to tell if one is within that margin. Signs are counted likewise. A percentage is null where the mean size is within the margin. Agreement between methods doesn't show that they're right.", "quantities": [{"quantity": "the reaction's enthalpy at 298 K, in kJ/mol", "methods_and_checks": ["Single points, in Gaussian bases, on PBE0-D3(BJ) structures, with shared vibrational and spin–orbit terms. CCSD(T) is in a triple-zeta basis, with MP2's correction to quadruple zeta. A member may never have been made. The check that follows covers only the members that are marked as within it. On 30 measured transition metals' bond enthalpies (nearly all to F, Cl or methyl, and none of them to Zr or Hf), ωB97M-V is off by a mean of 18 kJ/mol (4.8%), and passes the marks that were set beforehand."], "members": [{"member": "Ti(NMe2)3(OH)", "ωB97M-V": 471.9, "PBE0-D3(BJ)": 468.8, "r²SCAN-D4": 489.7, "ωB97M(2)": 492.6, "CCSD(T)": 496.6}, {"member": "Ti(NMe2)2(OH)2", "ωB97M-V": 455.4, "PBE0-D3(BJ)": 453.5, "r²SCAN-D4": 475.9, "ωB97M(2)": 473.2, "CCSD(T)": 476.7}, {"member": "Ti(NMe2)(OH)3", "ωB97M-V": 431.7, "PBE0-D3(BJ)": 432.6, "r²SCAN-D4": 456.1, "ωB97M(2)": 446.6, "CCSD(T)": 449.9}, {"member": "Ti(OH)4", "ωB97M-V": 424.6, "PBE0-D3(BJ)": 427.0, "r²SCAN-D4": 453.9, "ωB97M(2)": 438.3, "CCSD(T)": 440.4}], "agreement": {"margin": 4.0, "all methods": {"on_each_member's_sign": {"agree": 4, "disagree": 0}, "on_each_pair's_order": {"agree": 5, "disagree": 0, "too_close_to_tell": 1}}, "PBE0-D3(BJ) against ωB97M-V": {"on_each_member's_sign": {"agree": 4, "disagree": 0}, "on_each_pair's_order": {"agree": 6, "disagree": 0}, "mean_difference": -0.425, "mean_absolute_difference_as_percent_of_the_mean_size": 0.5, "mean_absolute_difference_in_changes_between_members_as_percent_of_their_mean_size": 11.7}, "r²SCAN-D4 against ωB97M-V": {"on_each_member's_sign": {"agree": 4, "disagree": 0}, "on_each_pair's_order": {"agree": 5, "disagree": 0, "too_close_to_tell": 1}, "mean_difference": 23.0, "mean_absolute_difference_as_percent_of_the_mean_size": 5.2, "mean_absolute_difference_in_changes_between_members_as_percent_of_their_mean_size": 23.2}, "ωB97M(2) against ωB97M-V": {"on_each_member's_sign": {"agree": 4, "disagree": 0}, "on_each_pair's_order": {"agree": 6, "disagree": 0}, "mean_difference": 16.8, "mean_absolute_difference_as_percent_of_the_mean_size": 3.8, "mean_absolute_difference_in_changes_between_members_as_percent_of_their_mean_size": 14.4}, "CCSD(T) against ωB97M-V": {"on_each_member's_sign": {"agree": 4, "disagree": 0}, "on_each_pair's_order": {"agree": 6, "disagree": 0}, "mean_difference": 20.0, "mean_absolute_difference_as_percent_of_the_mean_size": 4.5, "mean_absolute_difference_in_changes_between_members_as_percent_of_their_mean_size": 18.0}}}, {"quantity": "the length of the bond that breaks, in Å", "methods_and_checks": ["Relaxed in PBE0-D3(BJ), in the DFT code. On 33 measured gas-phase bond lengths, PBE0-D3(BJ) is off by a mean of 0.009 Å (0.5%), and passes the marks that were set beforehand."], "members": [{"member": "Ti(NMe2)3(OH)", "PBE0-D3(BJ)": 1.833}, {"member": "Ti(NMe2)2(OH)2", "PBE0-D3(BJ)": 1.829}, {"member": "Ti(NMe2)(OH)3", "PBE0-D3(BJ)": 1.816}, {"member": "Ti(OH)4", "PBE0-D3(BJ)": 1.802}]}]}